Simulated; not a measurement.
{"formula": "K5Mn2S6", "space_group": "C2/c", "property": "Bader charges", "method": {"name": "r²SCAN+rVV10, with Bader's analysis of the density", "program": "our DFT code", "known_error": "In our tests on over 100 crystals, our DFT code's and VASP's mean charges of an element differed by 0.01 e in the median, and by about 0.3 e at most, in perchlorates, where our DFT code's match a calculation with all the electrons."}, "notes": ["Sites are numbered by element in the order of the structure's list, and are given only where an element's atoms differ by 0.05 e or more.", "A Bader charge is not an oxidation state: in a salt it's usually smaller, and in an alloy it also counts how the atoms share the space.", "Our own script averages the atoms' charges, and gives any maximum of the density on a bond between two like atoms of a non-metal or metalloid to those atoms.", "The remaining notes are on the crystal's structure and ground state.", "r²SCAN+rVV10 can choose the wrong magnetic order, or give one to a crystal that really has none."], "caution": "The crystal's structure or ground state is in some doubt; see the notes after the results.", "values": {"mean_charges_e": {"K": 0.82, "Mn": 1.19, "S": -1.08}, "charges_of_unlike_sites_e": {"S1": -1.07, "S2": -1.13, "S3": -1.05}, "mean_basin_volumes_Å3": {"K": 22.4, "Mn": 11.9, "S": 37.6}}, "structure": {"cell": {"a": 11.967, "b": 7.958, "c": 16.121, "beta": 101.13}, "sites": [["K", "4e", 0, 0.15, 0.25], ["K", "8f", 0.0489, 0.2338, 0.9986], ["K", "8f", 0.1614, 0.383, 0.7235], ["Mn", "8f", 0.2284, 0.368, 0.4307], ["S", "8f", 0.0637, 0.4684, 0.3708], ["S", "8f", 0.148, 0.028, 0.6399], ["S", "8f", 0.2055, 0.0793, 0.4331]], "relaxed_in": "r²SCAN+rVV10", "starting_structure": "a calculated one from the Alexandria database"}, "ground_state": {"method": "r²SCAN+rVV10", "program": "our DFT code", "energy_above_hull_meV_per_atom": 74, "magnetic_order": "antiferromagnetic"}, "notes_on_the_results": {"notes": ["The basins leave out 4% of the cell, where the density is under 0.001 electrons per bohr³.", "The remaining notes are on the crystal's structure and ground state.", "In its magnetic order, a distortion shifts atoms by up to 0.03 Å, which is averaged out in the structure that is given.", "Calculated moments can open a gap as narrow as this crystal's in one that is really a metal, as r²SCAN's do in TaSe₂, though a real gap may also be wider."]}, "run_times": {"this_property": ["Our DFT code, r²SCAN+rVV10 single point with Bader charges (52 atoms, 80 k-points, spin-polarised): 9.6 min on 16 vCPUs (Intel Xeon)."]}}